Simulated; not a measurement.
{"formula": "TbTaO4", "space_group": "C2/c", "property": "doping limits", "method": {"name": "r²SCAN supercells of the charged native defects, at one k-point, corrected for their size, and set against HSE06's band edges", "program": "VASP 6.6.1, with our DFT code for the band edges and the permittivity, and pydefect 0.10.1 for the correction", "known_error": "Where two crystals' limits differed by 0.75 eV or more, the one with the lower value had reached the higher measured carrier density in 26 of 26 p-type pairs, mostly against three oxides, and 36 of 47 n-type ones, and in wide gaps the limits can be too hopeful by 0.7 eV or more."}, "notes": ["The limits are from vacancies of Tb, Ta and O; the vacancy of a whole TaO₄ ion; interstitial Tb, Ta and O; the antisites O on Tb, O on Ta, Tb on O, Ta on O, Ta on Tb and Tb on Ta. Net charges are in brackets, with any spin. With its electrons paired, each is taken at its usual charges, or, if it has none, at growing charges of both signs, up to one that is too great for it, and beyond 4 only as far as its ions' full charges lead. Unpaired electrons are tried where one of those states has a level for them. A listed state needn't be the defect's stable one anywhere in the gap, and at a high charge may include carriers that the host traps beside it. No molecular ion was calculated as an interstitial. The supercell has 60 atoms, and its images lie 9.9 Å apart. There, at one mean-value k-point, away from Γ, VASP relaxed 96 defect structures with PBEsol, and then, with r²SCAN, each defect's best at each charge that it held. A relaxation stops, often at its first step in the second functional, once it is predicted to gain under 4 meV more in the first or 8 meV in the second, and that gain is counted. One that runs out of steps may have up to 50 meV left. The size correction (after Kumagai and Oba) uses a static permittivity of 13 to 30 by axis.", "A limit is the Fermi level at which the first of these native defects costs nothing, and says nothing of whether a dopant dissolves or is shallow.", "The remaining notes are on the crystal's structure and ground state.", "Tb is calculated as trivalent, with its 4f electrons held in the core, so their moment and levels are left out. Its PAW file is pslibrary's, regenerated with an added f projector that was set by agreement with VASP.", "Tb's filled 4f level can really lie above the anions' bands, and narrow the gap greatly.", "The gap in r²SCAN is usually too narrow, unless a real 4f level lies inside it.", "The ground state's values with spin–orbit coupling are our DFT code's without it, plus the changes that VASP finds in r²SCAN, since our DFT code can't add it with our PAW files that hold 4f electrons in the core."], "caution": "Some of these results are doubtful; see the notes after them.", "values": {"host_band_gap_eV": 5.71, "p_type_limit_above_valence_band_eV": 1.13, "n_type_limit_below_conduction_band_eV": 0.48, "growth_for_these_limits": "the best for each doping", "are_only_lower_bounds": true}, "structure": {"cell": {"a": 7.01, "b": 10.995, "c": 5.07, "beta": 130.61}, "sites": [["Tb", "4e", 0, 0.1313, 0.25], ["Ta", "4e", 0, 0.6017, 0.25], ["O", "8f", 0.1564, 0.2905, 0.6602], ["O", "8f", 0.2421, 0.4686, 0.21]], "relaxed_in": "r²SCAN", "starting_structure": "a calculated one from the Materials Project"}, "ground_state": {"method": "r²SCAN", "program": "our DFT code", "energy_above_hull_meV_per_atom": 0, "magnetic_order_without_4f_moments": "none"}, "notes_on_the_results": {"notes": ["Aligned by the mean electrostatic potential, HSE06's valence-band top lies 0.71 eV below r²SCAN's, and its conduction-band bottom 0.35 eV above r²SCAN's, whose gap is 4.64 eV with the supercell's settings. These values leave out spin–orbit coupling, which narrows the ground state's gap by 0.04 eV. The 4f electrons of Tb are held in the core, so any band edge, level or trapping that they would bring is left out. HSE06 can make a gap this wide too narrow, and both limits too hopeful. In our tests the limits were up to 0.7 eV too hopeful in main-group oxides and nitrides, and the gaps fell shortest in salts, while those of titanates and a tantalate were about right. The chemical potentials are bounded by the crystal's competing phases, calculated in our DFT code with r²SCAN at 0 K, and by O₂ at 1000 K and 1 bar, with free energies from CODATA and the NIST-JANAF tables. Any lower form of its own formula is ignored.", "p-type limit: 1.13 eV, counted from the valence-band top into the gap. With the Fermi level there, Ta on Tb (2+) and the TaO₄ vacancy (3+) cost nothing. This is in the growth that favours p-type doping most, with chemical potentials, counted from the elements at 0 K, of −8.37 eV for Tb, −8.67 eV for Ta and −1.10 eV for O, in equilibrium with O₂ gas at 1000 K and 1 bar.", "In that growth, with the Fermi level at the valence-band top, the formation energies, in the order in which the donors would pin it, are −2.25 eV for Ta on Tb (2+), −3.38 eV for the TaO₄ vacancy (3+), −1.97 eV for the O vacancy (2+), −5.58 eV for Ta on O (7+), −3.73 eV for interstitial Ta (5+), −2.78 eV for Ta on O (6+, spin 1/2), −1.68 eV for Tb on O (5+), −0.96 eV for interstitial Ta (4+, spin 1/2), −0.45 eV for interstitial Tb (3+), 0.64 eV for Ta on O (5+), 1.01 eV for Tb on O (4+, spin 1/2), 3.34 eV for Ta on O (4+, spin 1/2), 4.31 eV for Tb on O (3+), 1.45 eV for the O vacancy (+, spin 1/2), 4.75 eV for O on Ta (3+), 3.27 eV for interstitial Tb (2+, spin 1/2), 1.70 eV for Ta on Tb (+, spin 1/2), 6.62 eV for Ta on O (3+), 5.08 eV for O on Ta (2+, spin 1/2), 8.13 eV for Tb on O (2+, spin 1/2), 10.20 eV for Ta on O (2+, spin 1/2), 6.38 eV for O on Ta (+, spin 1), 8.63 eV for O on Tb (+), 12.28 eV for Tb on O (+) and 14.04 eV for Ta on O (+). Ta on Tb (2+) has 8 O at 2.04 to 2.30 Å, where Tb had 8 O at 2.31 to 2.46 Å.", "n-type limit: 0.48 eV, counted from the conduction-band bottom into the gap. With the Fermi level there, the Tb vacancy (3−) and Tb on Ta (2−) cost nothing. This is in the growth that favours n-type doping most, with chemical potentials, counted from the elements at 0 K, of −3.75 eV for Tb, 0.00 eV for Ta and −4.42 eV for O, in equilibrium with elemental Ta.", "In that growth, with the Fermi level at the conduction-band bottom, the formation energies, in the order in which the acceptors would pin it, are −1.44 eV for the Tb vacancy (3−), −0.96 eV for Tb on Ta (2−), −1.92 eV for the Ta vacancy (5−), −1.39 eV for O on Tb (5−), −1.50 eV for the Ta vacancy (6−, spin 1/2), −1.69 eV for O on Ta (7−), 0.01 eV for interstitial O (2−), 1.04 eV for O on Ta (6−, spin 1/2), 1.84 eV for the Ta vacancy (4−, spin 1/2), 2.27 eV for O on Tb (4−, spin 1/2), 3.65 eV for O on Ta (5−), 4.34 eV for O on Tb (3−), 6.11 eV for O on Ta (4−, spin 1/2), 6.79 eV for Ta on O (3−), 7.30 eV for Tb on O (3−), 8.72 eV for O on Ta (3−), 3.25 eV for interstitial O (−, spin 1/2), 6.85 eV for Ta on O (2−, spin 1/2), 3.45 eV for Tb on Ta (−, spin 1/2), 7.64 eV for Tb on O (2−, spin 1/2), 7.81 eV for O on Tb (2−, spin 1/2), 5.20 eV for Ta on O (−), 11.43 eV for O on Ta (2−, spin 1/2), 8.25 eV for Tb on O (−), 11.55 eV for O on Tb (−) and 15.50 eV for O on Ta (−, spin 1). Where a defect costs more at a greater charge, by these energies it never takes that charge with the Fermi level in the gap. Around the Tb vacancy (3−), its 8 nearest O (at first 2.31 to 2.46 Å away) move about 0.15 Å outwards.", "O on Tb (3+) and O on Tb (2+) are left out, since each doesn't hold that charge here, and takes electrons from the valence band or from distant atoms. Whether a defect holds a charge was tested only in PBEsol or r²SCAN, so a state that is left out might be held with the Fermi level between r²SCAN's band edge and HSE06's. One of the runs for O on Ta (3+) gave no usable energy, so a cheaper form may have been missed. A hole or an electron in a wide orbital that is made of a band's own states is taken to move with that band's edge from r²SCAN to HSE06. The formation energies above include that change, which is 1.42 eV for O on Tb (+).", "A self-trapped electron in the perfect crystal, which isn't counted here, costs nothing with the Fermi level 0.62 eV below the conduction-band bottom, so by this method it pins the Fermi level there first.", "Another form of this crystal is 4 meV per atom lower, so this one may be unstable to a distortion that this supercell can't hold."]}, "run_times": {"this_property": ["Our DFT code, r²SCAN single point (12 atoms, 75 k-points): 6 s on 4 vCPUs (AMD EPYC).", "Our DFT code, HSE06 single point with band energies (12 atoms, 45 k-points, bands at 5 k-points): 50 s on 16 vCPUs (AMD EPYC).", "Our DFT code, r²SCAN single point with band energies (12 atoms, 128 k-points, bands at 4 k-points): 6 s on 4 vCPUs (AMD EPYC).", "Our DFT code, r²SCAN DFPT Γ-point phonons, permittivity and Born charges with their ground state (12 atoms, 75 k-points, 144-point k-mesh for the field's response in a reduced basis, 672-point k-mesh for the sum of the electric susceptibility): 3.7 min on 16 vCPUs (AMD EPYC).", "pydefect, finite-size charge corrections, 150 runs: 2 to 3 s each on 4 vCPUs, summing to 5.1 min.", "Its runs, timed or not, include those on the perfect crystal, and any on an element, but not those behind its hull of competing phases."]}}